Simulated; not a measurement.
{"formula": "Mg2HgZn2Se5", "space_group": "I-4m2", "property": "orbital make-up of the electronic states", "method": {"name": "r²SCAN+rVV10, with Löwdin's projections of the states", "program": "our DFT code", "known_error": "In our tests on 61 crystals, our DFT code and VASP agreed within 0.05 eV on a centre and 1 point on a share nine times in ten, but another choice of orbitals often changes a share by 10 to 60% of itself, and typically moves a centre by 0.1 eV, or by 0.3 for an early metal's d and 0.7 for a metal's p."}, "notes": ["Our DFT code projects the states on free atoms' orbitals, made orthogonal by Löwdin's method, and our own script averages over energy, so counts and shares are approximate.", "A shell's centre is the mean energy of the middle 80% of its filled states, over all its element's atoms, and its marks are the means around their 10% and 90% points. Its count includes its share of the bonds, so a formally empty shell has one too.", "In our tests against measurement (in arXiv:1505.05245 and arXiv:2007.11150), r²SCAN put the d states of Zn and Cd 1.6 to 3.2 eV too high.", "Energies are from the valence-band top, and states are counted down to −17 eV. A shell may have gaps between its marks, so its centre is a mean and needn't be a level. Weight in a distant band can pull a mark far out, and the centre too.", "The shares of the highest filled and the lowest empty state are means over any states that are degenerate with them. Those within 0.3 eV can differ, since a flatter band nearby can outweigh that state.", "These states are calculated without spin–orbit coupling, which would split Hg 5d and Se 4p.", "The remaining notes are on the crystal's structure and ground state.", "The gap in r²SCAN+rVV10 is typically 20 to 30% too narrow, by our tests."], "caution": "Some of these results are doubtful; see the notes after them.", "structure": {"cell": {"a": 4.123, "c": 29.506}, "sites": [["Mg", "4e", 0, 0, 0.1987], ["Hg", "2a", 0, 0, 0], ["Zn", "4e", 0, 0, 0.3985], ["Se", "2c", 0, 0.5, 0.25], ["Se", "4f", 0, 0.5, 0.0562], ["Se", "4f", 0, 0.5, 0.6475]], "relaxed_in": "r²SCAN+rVV10", "starting_structure": "a calculated one, made by putting other elements into a structure from the Materials Project or the Crystallography Open Database and relaxing it with the learned potential PET-OMat"}, "values": {"filled_shells": {"Hg 5d": {"electrons_per_atom": 10.0, "centre_eV": -6.32, "lower_mark_eV": -6.7, "upper_mark_eV": -5.0}, "Zn 3d": {"electrons_per_atom": 10.0, "centre_eV": -6.4, "lower_mark_eV": -6.6, "upper_mark_eV": -6.0}, "Se 4p": {"electrons_per_atom": 5.2, "centre_eV": -2.29, "lower_mark_eV": -4.9, "upper_mark_eV": -0.8}}, "shares_within_0.3_eV_of_the_valence_band_top_percent": {"Se 4p": 88, "Hg 5d": 7, "Zn 3d": 2, "the rest": 3}, "shares_within_0.3_eV_of_the_conduction_band_bottom_percent": {"Se 4p": 18, "the rest": 81}, "shares_of_the_highest_filled_state_percent": {"Se 4p": 89, "Hg 5d": 6, "Zn 3d": 3, "the rest": 2}, "shares_of_the_lowest_empty_state_percent": {"Se 4p": 10, "the rest": 90}}, "ground_state": {"method": "r²SCAN+rVV10", "program": "our DFT code", "energy_above_hull_meV_per_atom": 29, "magnetic_order": "none"}, "notes_on_the_results": {"notes": ["The rest of the states lies in shells that aren't named, such as most elements' outer s, or in no orbital, as between the atoms. At the conduction-band bottom it is so large that the named shells are a poor description. Most metals' empty p shells aren't projected on, so their neighbours' counts and shares take in part of that weight."]}, "run_times": {"this_property": ["Our DFT code, r²SCAN+rVV10 single point with density of states (10 atoms, 6×6×6 k-mesh, 14×14×14 k-mesh for the density of states): 47 s on 16 vCPUs (AMD EPYC)."]}}